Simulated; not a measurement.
{"material": "amorphous Hf₀.₈P₀.₂O₂.₁ on monolayer WSe₂", "family": "amorphous insulators on monolayer channels", "design": {"channel": "WSe2", "host": "Hf", "guest": "P", "share": 0.2, "nitrogen": 0}, "what": "band alignment of amorphous Hf₀.₈P₀.₂O₂.₁ and monolayer WSe₂, as the mean of 16 stacks", "method": "A stack is periodic, with one perfect trigonal prismatic sheet of 12 formula units between the two faces of a film of the insulator. The film was melted and quenched alone by the learned potential PET-MAD, with every mass set to 25 u, and four hydrogens on each face, which extra anions balance (two H₂O in an oxide). Restraints kept it within 21 Å, the anions apart, and each hydrogen on an anion near its face. That potential, with D3's dispersion, laid the sheet on the film and set the stack's height. Then r²SCAN+rVV10 relaxed its atoms for up to about eight steps at Γ, and r²SCAN at one other k-point lined up the sheet and the film's middle by the potentials at their atoms. The insulator's edges are medians over 6 cells of the glass alone, which PET-MAD quenched and r²SCAN relaxed. They are from PBE0 with 1/ε∞ of exact exchange, in one snapshot of PET-MAD's zero-point and 300 K vibrations. The sheet is cut from the 2H crystal, as r²SCAN+rVV10 relaxes that. Its edges are the free sheet's in HSE06, each moved as spin–orbit coupling moves r²SCAN's. The code is our DFT code, but for the crystal, the spin–orbit shifts and the glass's ε∞, which are VASP's. The optical permittivity is from r²SCAN in VASP.", "check_against_measurements": {"summary": "This method failed its check, against 20 barriers for holes by photoemission on MoS₂ and WS₂ of one or more layers. A change of insulator was 1.31 eV off (root mean square), where 0.5 was allowed and predicting no change gives 1.28. The values were 1.0 eV off, and the worst, one each of TiO₂ and ZnO, 2.5 eV. Three changes of channel on silica were 0.95 eV off, against 0.57. Six conduction edges by internal photoemission were from 0.4 eV too low to 1.4 eV too high. These figures are from before hydrogen was tethered to the anions in the melt. The channel's gap, which the barrier for electrons subtracts, is unchecked, as are the density, the permittivity and the bonds.", "properties": {}}, "caveats": ["The barriers rest on the dipoles of the film's faces, which the potential and the assumed amount of hydrogen set, and the standard errors leave that out. The potential feels no long-range field, and nothing keeps a film unpolarised. So a stack's barriers are for the film's middle, between faces whose own can differ by 2 eV. An insulator that is grown on a sheet may meet it quite differently, and its screening of the sheet's gap isn't included.", "A stack has a gap if r²SCAN gives it over 0.3 eV at its one k-point. The others are averaged in, and the mean is unsound if they are the majority.", "By our own rule, a cell is partly crystallised if its cations' strongest Bragg peak is over half a perfect crystal's. Glassy ones have 0.15 to 0.4 of it, and some lie between.", "The hybrid's gaps of these glasses can miss those of real films by about 2 eV either way. Silica's is 9.9 eV against a measured 8.9 (Afanas'ev and Stesmans, 2000).", "The quick quench leaves defects in some films, such as molecules of water, or silicon with under four anions."], "percent_of_stacks_with_a_gap": 100.0, "channel_gap_ev": 1.763, "values": {"electron_barrier_ev": 1.611, "hole_barrier_ev": 3.583, "insulator_gap_ev": 6.956, "density_g_cm3": 6.86, "optical_permittivity": 3.369}, "standard_errors_of_sampling": {"electron_barrier_ev": 0.116, "hole_barrier_ev": 0.132, "insulator_gap_ev": 0.119, "density_g_cm3": 0.131, "optical_permittivity": 0.061}, "standard_deviation_between_stacks_ev": 0.287, "with_the_glass_edges_from": {"r2scan": {"electron_barrier_ev": 0.71, "hole_barrier_ev": 2.367}, "hse06": {"electron_barrier_ev": 1.133, "hole_barrier_ev": 3.08}, "dielectric_dependent_pbe0_at_rest": {"electron_barrier_ev": 1.672, "hole_barrier_ev": 3.732}}, "partly_crystallised_but_counted_with_the_rest": {"stacks": "0 of 16", "cells_of_the_glass": "0 of 6"}, "estimate_for_four_sheets": {"how": "No such stack was calculated. Four free sheets' edges are placed by the potentials at their outermost sheet's atoms, in the monolayer's line-up. They are from a 6×6 k-mesh, which can widen the gap by about 0.1 eV.", "electron_barrier_ev": 1.727, "hole_barrier_ev": 3.64, "channel_gap_ev": 1.59}, "definitions": "The barrier for holes is the channel's valence edge less the insulator's, and that for electrons is the insulator's conduction edge less the channel's. By our own rule, the glass's valence edge passes over one filled level for every 20 anions, which in oxides usually puts it 0.2 to 0.7 eV under the highest, and with nitrogen can put it further. Its conduction edge passes over up to as many empty levels that are spread over fewer than ten atoms.", "run_times": ["r²SCAN and HSE06 on the channel in our DFT code, 2 runs (3 to 12 atoms): 24 to 45 s each on 16 vCPUs (AMD EPYC, Intel Xeon).", "melt, quench and vibrations of the glass with PET-MAD, 6 runs (93 atoms): 1,009 to 1,897 s each on 4 vCPUs (AMD EPYC, Intel Xeon).", "r²SCAN relaxation of the glass in our DFT code, 6 runs (93 atoms): 113 to 845 s each on 16 vCPUs (AMD EPYC).", "levels of the glass in our DFT code, once with HSE06 and twice with dielectric-dependent PBE0, 6 runs (93 atoms): 370 to 1,429 s each on 16 vCPUs (AMD EPYC, Intel Xeon).", "melt and quench of the film with PET-MAD, 16 runs (136 atoms): 2,160 to 2,617 s each on 4 vCPUs (AMD EPYC).", "relaxation of the sheet on the film with PET-MAD and D3, 16 runs (172 atoms): 290 to 881 s each on 4 vCPUs (AMD EPYC, Intel Xeon).", "r²SCAN+rVV10 relaxation of the stack in our DFT code, 16 runs (172 atoms): 101 to 336 s each on 16 vCPUs (AMD EPYC, Intel Xeon)."]}